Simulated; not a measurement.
{"formula": "C12H12CdI2N6", "space_group": "P-1", "property": "surface energy and band edges", "of": {"face": "(1 1 -1)", "termination": "2 H, with 2 H at 0.11 Å and C2I at 0.28 Å beneath it as cut"}, "method": {"name": "r²SCAN+rVV10 on a slab, with HSE06 for the band edges that are marked so", "program": "dft", "known_error": "In our tests on ten faces, ionisation energies were on average 0.4 eV off in HSE06 and 0.8 in r²SCAN, and up to 1.1 and 1.7 too low (MgO), and seven faces' affinities 0.3 and 0.4 eV off on average, and up to 0.9 and 1.2; the surface energy is untested."}, "notes": ["Layers, chains or molecules can stay where the learned potential left them, with forces under the limit, so the outer atoms' moves are unsure.", "The cut breaks 1.7 Cd–I (2.89 Å) bonds per nm², for the two new faces together.", "The slab is bare and stoichiometric. A learned potential (PET-OMat) chose its cut and starting positions, from which r²SCAN+rVV10 relaxed it, with its middle held. A reconstruction may have been missed.", "The values leave out spin–orbit coupling.", "The remaining notes are on the crystal's structure and ground state.", "The gap in r²SCAN+rVV10 is typically 20 to 30% too narrow, by our tests."], "caution": "Some of these results are doubtful; see the notes after them.", "structure": {"cell": {"a": 4.063, "b": 7.872, "c": 12.34, "alpha": 91.58, "beta": 92.91, "gamma": 97.23}, "sites": [["Cd", "1a", 0, 0, 0], ["C", "2i", 0.0138, 0.6558, 0.8379], ["C", "2i", 0.0005, 0.4434, 0.2575], ["C", "2i", 0.1505, 0.1233, 0.2587], ["C", "2i", 0.1795, 0.227, 0.3537], ["C", "2i", 0.26, 0.2675, 0.5587], ["C", "2i", 0.3009, 0.1655, 0.4582], ["N", "2i", 0.0562, 0.1828, 0.1637], ["N", "2i", 0.0963, 0.3862, 0.3529], ["N", "2i", 0.442, 0.0271, 0.4511], ["H", "2i", 0.0665, 0.4275, 0.7442], ["H", "2i", 0.0177, 0.3134, 0.5557], ["H", "2i", 0.0867, 0.6069, 0.9155], ["H", "2i", 0.2051, -0.0078, 0.2603], ["H", "2i", 0.2977, 0.1934, 0.6303], ["H", "2i", 0.4434, 0.3827, 0.5636], ["I", "2i", 0.5146, 0.2222, 0.9012]], "relaxed_in": "r²SCAN+rVV10", "starting_structure": "a measured one from the Crystallography Open Database", "slab": {"atoms": 198, "thickness_A": 20.0, "surface_cell": {"a": 9.3, "b": 12.79, "gamma": 100.0}}}, "values": {"surface_energy_J_per_m2": 0.15, "ionisation_energy_eV": 5.9, "electron_affinity_eV": 4.27, "ionisation_energy_hse06_eV": 6.23, "electron_affinity_hse06_eV": 3.91, "gap_at_face_eV": 1.63, "tensile_surface_stress_averaged_over_directions_N_per_m": 0.1, "outer_atoms_move_out_from_slab_middle_A": {"H": -0.15}}, "ground_state": {"method": "r²SCAN+rVV10", "program": "dft", "energy_above_hull_meV_per_atom": 249, "magnetic_order": "none"}, "notes_on_the_results": {"notes": ["Relaxing moves I atoms by up to 1.0 Å, so the values are of a face that has rearranged, and may no longer end as it was cut."]}, "run_times": {"this_property": ["The learned potential PET-OMat, first guess at the structure, which DFT may not use (33 atoms): 13 s on 4 vCPUs (Intel Xeon).", "The learned potential PET-OMat, screening and relaxations of candidate slabs, 5 runs: from 9 s (at most 128 atoms) to 13 min (at most 128 atoms, 11 faces) on 16 vCPUs (AMD EPYC), summing to 33 min.", "r²SCAN+rVV10 relaxation in a fixed cell, 6 runs (cell with vacuum): from 25 s (33 atoms, 12 k-points, 8 steps) to 2.0 min (198 atoms, 4 k-points, 8 steps) on 16 vCPUs (AMD EPYC), summing to 6.9 min.", "r²SCAN+rVV10 single point, 12 runs: from 7 s (33 atoms, 30 k-points) to 83 s (198 atoms, 6 k-points, cell with vacuum) on 16 vCPUs (AMD EPYC), summing to 5.0 min.", "r²SCAN+rVV10 single point (33 atoms, 6 k-points, cell with vacuum): 20 s on 4 vCPUs (AMD EPYC).", "r²SCAN+rVV10 single point with band energies, 5 runs: from 6 s (33 atoms, 30 k-points, bands at 1 k-point) to 2.5 min (198 atoms, 6 k-points, bands at 14 k-points, cell with vacuum) on 16 vCPUs (AMD EPYC), summing to 4.9 min.", "HSE06 single point with band energies (33 atoms, 30 k-points, bands at 2 k-points): 35 s on 16 vCPUs (AMD EPYC).", "HSE06 single point, 3 runs (cell with vacuum): from 25 s (33 atoms, 6 k-points) to 2.2 min (132 atoms, 2 k-points) on 16 vCPUs (AMD EPYC), summing to 3.3 min.", "Together these used 14 vCPU-hours.", "These runs were for 3 cuts of its faces together."]}}